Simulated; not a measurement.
{"formula": "GaVMo3S8", "space_group": "R3m", "property": "phonon spectrum", "method": {"name": "harmonic phonons by finite displacements in r²SCAN", "program": "Our DFT code for the forces and phonopy 4.13 for the interpolation, with our own scripts for the force constants and sums", "known_error": "In our tests of r²SCAN, 11 of 136 crystals with a measured structure had an imaginary mode, and in 7 crystals whose lowest mode was at 20i to 73i cm⁻¹, VASP's lay within 9 cm⁻¹ of it."}, "notes": ["The force constants are from frozen waves at 4 distinct wavevectors, on a superlattice that is at least 13 Å across.", "The LO–TO splitting is from Born charges and ε∞ found by perturbation theory in our DFT code with PBEsol+U, on the crystal as relaxed in PBEsol+U, with a U of 4.38 eV on Mo and 2.4 eV on V, so the longitudinal modes and the highest frequency are less sure than the rest.", "The zone's boundary is listed only where a wave doubles the cell.", "The dispersion's lines are in the reciprocal axes of the conventional cell, and run from Γ up to the wave that doubles the primitive cell. A point with * is interpolated, which is least sure for the lowest branches, and can make a real mode imaginary. At ζ = 0 the longitudinal modes have their shift for that direction.", "A negative frequency is an imaginary one.", "Wavevectors q are in the reciprocal axes of the conventional cell.", "The remaining notes are on the crystal's structure and ground state.", "r²SCAN can choose the wrong magnetic order, or give one to a crystal that really has none."], "caution": "Some of these results are doubtful; see the notes after them.", "structure": {"cell": {"a": 6.852, "c": 17.199}, "sites": [["Ga", "3a", 0, 0, 0], ["V", "3a", 0, 0, 0.3902], ["Mo", "9b", 0.1999, 0.8001, 0.2001], ["S", "3a", 0, 0, 0.1337], ["S", "3a", 0, 0, 0.6328], ["S", "9b", 0.1731, 0.8269, 0.4506], ["S", "9b", 0.1797, 0.8203, 0.9525]], "relaxed_in": "r²SCAN", "starting_structure": "a calculated one from the Alexandria database"}, "values": {"has_imaginary_modes": true, "most_imaginary_frequency_cm-1": -37, "most_imaginary_at": "q = (0, 1/2, 1)", "highest_frequency_cm-1": 489, "optical_frequencies_at_gamma_cm-1": [111, 111, 124, 130, 130, 150, 164, 164, 207, 207, 224, 234, 234, 246, 271, 271, 281, 294, 294, 296, 307, 318, 318, 328, 335, 335, 356, 357, 357, 368, 368, 387, 440, 457, 457, 482], "frequencies_at_zone_boundary_cm-1": {"q = (0, 1/2, 1)": [-37, 95, 95, 114, 123, 124, 137, 141, 159, 160, 164, 193, 196, 212, 243, 244, 255, 262, 262, 276, 285, 290, 297, 309, 312, 315, 329, 331, 336, 349, 356, 358, 366, 373, 396, 426, 452, 457, 482], "q = (0, 0, 3/2)": [66, 66, 99, 99, 120, 133, 134, 134, 158, 159, 159, 198, 212, 212, 245, 245, 246, 260, 270, 270, 288, 288, 288, 313, 313, 320, 325, 335, 335, 351, 351, 353, 372, 372, 395, 429, 452, 452, 489], "q = (1/2, 0, 1/2)": [67, 78, 81, 103, 109, 123, 131, 135, 158, 160, 166, 198, 202, 215, 237, 250, 253, 260, 267, 273, 286, 292, 296, 313, 313, 315, 330, 331, 335, 352, 356, 360, 366, 371, 394, 430, 450, 462, 481]}, "dispersion_cm-1": {"(ζ, 0, 0)": {"ζ = 0": [0, 0, 0, 111, 111, 124, 130, 130, 149, 165, 165, 207, 207, 224, 234, 235, 246, 271, 271, 281, 294, 296, 299, 307, 318, 320, 328, 335, 338, 356, 357, 358, 368, 368, 387, 440, 457, 458, 482], "ζ = 3/4*": [68, 75, 89, 115, 118, 118, 130, 131, 153, 156, 163, 207, 207, 212, 240, 247, 252, 254, 270, 274, 287, 288, 298, 312, 314, 315, 328, 333, 335, 352, 354, 357, 369, 371, 394, 429, 451, 457, 485], "ζ = 3/2": [-37, 95, 95, 114, 123, 124, 137, 141, 159, 160, 164, 193, 196, 212, 243, 244, 255, 262, 262, 276, 285, 290, 297, 309, 312, 315, 329, 331, 336, 349, 356, 358, 366, 373, 396, 426, 452, 457, 482]}, "(ζ, ζ, 0)": {"ζ = 0": [0, 0, 0, 111, 111, 124, 130, 130, 149, 165, 165, 207, 207, 224, 234, 235, 246, 271, 271, 281, 294, 296, 299, 307, 318, 320, 328, 335, 338, 356, 357, 358, 368, 368, 387, 440, 457, 458, 482], "ζ = 1/3*": [65, 92, 101, 108, 115, 120, 125, 137, 156, 157, 167, 193, 208, 212, 238, 243, 252, 264, 266, 275, 285, 292, 296, 309, 315, 315, 327, 332, 337, 350, 357, 358, 366, 372, 395, 427, 452, 459, 481], "ζ = 1/2": [-37, 95, 95, 114, 123, 124, 137, 141, 159, 160, 164, 193, 196, 212, 243, 244, 255, 262, 262, 276, 285, 290, 297, 309, 312, 315, 329, 331, 336, 349, 356, 358, 366, 373, 396, 426, 452, 457, 482]}, "(0, 0, ζ)": {"ζ = 0": [0, 0, 0, 111, 111, 124, 130, 130, 150, 165, 165, 207, 207, 224, 234, 234, 246, 271, 271, 281, 294, 294, 297, 318, 318, 320, 328, 335, 335, 357, 357, 360, 368, 368, 387, 440, 457, 457, 482], "ζ = 3/4*": [40, 40, 83, 110, 110, 122, 133, 133, 155, 159, 159, 210, 210, 216, 239, 239, 246, 270, 271, 271, 291, 291, 293, 315, 315, 320, 326, 335, 335, 354, 354, 356, 370, 370, 391, 434, 455, 455, 486], "ζ = 3/2": [66, 66, 99, 99, 120, 133, 134, 134, 158, 159, 159, 198, 212, 212, 245, 245, 246, 260, 270, 270, 288, 288, 288, 313, 313, 320, 325, 335, 335, 351, 351, 353, 372, 372, 395, 429, 452, 452, 489]}}, "density_of_states": {"bin_width_cm-1": 25, "percent_of_modes": [0, 1, 2, 4, 8, 5, 8, 2, 6, 5, 9, 8, 8, 8, 12, 3, 0, 3, 5, 3], "percent_imaginary": 0.1}, "mean_frequency_cm-1": null, "zero_point_energy_meV_per_atom": null, "vibrational_entropy_J_per_K_mol_atoms": null, "isochoric_heat_capacity_J_per_K_mol_atoms": null}, "ground_state": {"method": "r²SCAN", "program": "our DFT code", "energy_above_hull_meV_per_atom": 24, "magnetic_order": "ferromagnetic"}, "notes_on_the_results": {"notes": ["Those differ slightly, which adds to the error of any difference between the runs, and can by itself fail a check.", "There are imaginary modes at 1 of the 4 wavevectors that were calculated. The lowest calculated mode is 37i cm⁻¹ at q = (0, 1/2, 1). It has 36% of its kinetic energy on Mo, 31% on V and 31% on S, and moves the atoms mostly perpendicular to c. V moves furthest. So the crystal would distort at 0 K, unless zero-point motion prevents it. Heat can make such a structure stable, which harmonic phonons can't show.", "The optical frequencies at Γ are without the shift of the longitudinal modes, which takes none above the highest.", "The sums over the modes don't count as values, since they need every mode to be real. With every imaginary mode, which is 0.1% of all, taken as a real one of the same size, the sums over the zone give a mean frequency of 264 cm⁻¹, a zero-point energy of 49.1 meV per atom, and at 298 K an entropy of 23.8 and a heat capacity of 21.5 J/(K·mol of atoms). The lowest gap in the spectrum runs from 141 to 149 cm⁻¹.", "The forces are those of its calculated ferromagnetic order at 0 K.", "The remaining notes are on the crystal's structure and ground state.", "Without a U, the gap in r²SCAN of a compound with moments on an open d shell can be several times too narrow."]}, "run_times": {"this_property": ["Our DFT code, r²SCAN single point (13 atoms, 6×6×6 k-mesh, spin-polarised): 48 s on 4 vCPUs (AMD EPYC).", "Our DFT code, r²SCAN single point, 76 runs (spin-polarised): from 25 s (13 atoms, 6×6×6 k-mesh) to 92 s (26 atoms, 108 k-points) on 16 vCPUs (AMD EPYC), summing to 87 min.", "Our DFT code, PBEsol+U single point, 3 runs (13 atoms, spin-polarised): from 9 s (3×3×3 k-mesh, light settings) to 39 s (6×6×6 k-mesh) on 4 vCPUs (AMD EPYC), summing to 66 s.", "Our DFT code, PBEsol+U search for the lowest filling of the orbitals, 2 runs (13 atoms, 16 k-points, spin-polarised, light settings): 8 s to 3.1 min each on 4 vCPUs (AMD EPYC).", "Our DFT code, PBEsol+U relaxation (13 atoms, 50 k-points, spin-polarised, 9 steps): 38 s on 4 vCPUs (AMD EPYC).", "Our DFT code, PBEsol+U relaxation (13 atoms, 108 k-points, spin-polarised, 2 steps): 11 s on 16 vCPUs (AMD EPYC).", "Our DFT code, PBEsol+U single point (13 atoms, 3×3×3 k-mesh, spin-polarised, light settings): 9 s on 4 vCPUs (AMD EPYC).", "Our DFT code, PBEsol+U single point with band energies (13 atoms, 6×6×6 k-mesh, bands at 67 k-points, spin-polarised): 18 s on 16 vCPUs (AMD EPYC).", "Our DFT code, PBEsol+U single point with band energies (13 atoms, 6×6×6 k-mesh, bands at 19 k-points, spin-polarised): 29 s on 4 vCPUs (AMD EPYC).", "Our DFT code, PBEsol+U DFPT permittivity and Born charges with their ground state (13 atoms, 100 k-points, 144-point k-mesh for the field's response in a reduced basis, 720-point k-mesh for the sum of the electric susceptibility, spin-polarised): 5.3 min on 16 vCPUs (AMD EPYC).", "phonopy, phonon spectrum and thermal properties from given force constants (13 atoms): 4 s on 4 vCPUs (AMD EPYC).", "phonopy, phonon density of states from given force constants (13 atoms): 3 s on 4 vCPUs (AMD EPYC).", "phonopy, phonon dispersion from given force constants (13 atoms): 2 s on 4 vCPUs (AMD EPYC).", "Together these used 25 vCPU-hours."]}}